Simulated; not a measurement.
{"formula": "PtIn", "space_group": "C2/m", "property": "lattice thermal conductivity", "of": {"temperature_K": 600}, "method": {"name": "the phonons' Boltzmann equation with three-phonon, four-phonon and isotope scattering but none by electrons, and wave-like tunnelling between branches, on forces from r²SCAN", "program": "The DFT code, phono3py 4.13 and FourPhonon 1.3, with our own scripts for the force constants", "known_error": "In our tests near 300 K, some in PBEsol, crystals that were too anharmonic for this method or had imaginary modes came out at 0.3 to 4 times the measured value."}, "notes": ["In r²SCAN the crystal has no gap, or one of under 0.1 eV. Heat that electrons carry, which is most of a good metal's, is left out, and so is their scattering of phonons. In our test, InAs, InSb and black phosphorus, whose calculated gaps are under 0.1 eV, came within 13% of their measured conductivities. Cu, TiC and θ-TaN came within 15% of the lattice's part in published calculations that have that scattering, but W was 4 times as high. Al was about 2 to 3.5 times as high as published even without it. TiN, HfN, TaC and NbC, which were checked for their high values, were 4 to 9 times as high as published lattice parts.", "An element's sites are numbered in the order in which the structure lists them.", "The supercells' electrons are smeared by 0.2 eV, which weakens any anomaly that comes from the Fermi surface.", "Wavevectors q are in the reciprocal axes of the conventional cell.", "The values leave out spin–orbit coupling.", "The remaining notes are on the crystal's structure and ground state.", "A real form can lie above another if it is made at high pressure or temperature. DFT can also misrank two forms, as r²SCAN puts rutile above anatase, and hcp Co above bcc."], "caution": "Some of these results are doubtful; see the notes after them.", "structure": {"cell": {"a": 13.245, "b": 4.437, "c": 7.668, "beta": 123.19}, "sites": [["Pt", "2a", 0, 0, 0], ["Pt", "4i", 0.1089, 0, 0.4416], ["Pt", "4i", 0.2599, 0, 0.2609], ["In", "2d", 0, 0.5, 0.5], ["In", "4i", 0.1484, 0, 0.8439], ["In", "4i", 0.3712, 0, 0.7573]], "relaxed_in": "r²SCAN", "starting_structure": "a calculated one from the Materials Project"}, "values": {"conductivity_W_per_m_K": null}, "ground_state": {"method": "r²SCAN", "program": "dft", "energy_above_hull_meV_per_atom": 54, "magnetic_order": "none"}, "notes_on_the_results": {"notes": ["The conductivity isn't settled, since in displacements as large as thermal motion's at 600 K the cubic forces are 30.5% of the harmonic ones, and we trust force constants of the lattice at rest only up to 30%. The fitted force constants give no imaginary phonon.", "Its phonons' widths are on average 10.6% of their frequencies, where we trust this perturbation theory only up to 8%. The solution itself came to 0.77 W/(m K), as a mean over directions. That and the figures below may be far off, and count as no values. In our tests, crystals that were too anharmonic mostly came out at 0.4 to 0.9 times their measured conductivities, but CuI at 4 times. The force constants were fitted to the forces in 142 randomly displaced supercells, without the long-range forces of Born charges, which need a gap.", "By direction, the solution came to 0.72 W/(m K) along a, 0.86 along b and 0.65 along c, and its principal values are 0.64, 0.79 and 0.86. The lowest lies 12° from c.", "The heat capacity is 2.18 MJ/(m³ K). In displacements as large as classical thermal motion's, the cubic forces are 31% of the harmonic ones. The strongest bonds set that figure, which says little of a loosely held atom. Over all the modes, most of which carry little heat, the phonons' widths are on average 10.6% of their frequencies. Four-phonon collisions make 15% of the scattering of those that carry the heat.", "Half of the heat is carried by phonons below 33 cm⁻¹, and nine tenths below 82, in a spectrum that reaches 215 and whose widest gap runs from 156 to 170. Half is carried by free paths of over 12 nm, in modes that hold 0.43% of the heat capacity. Half is carried by phonons that are faster than 1.8 km/s, and half by those that live longer than 5.9 ps. These medians follow whichever modes still carry the heat, so more scattering can raise them.", "By frequency, in steps of 20 cm⁻¹ from zero, the shares of the heat are 20, 45, 17, 6, 5 and 3%, with 2% above 120. By branch, counted from the lowest at each wavevector, the first 6 carry 24, 27, 29, 2, 1 and 1%, and the other 24 together 16%.", "These are the 8 modes with the largest shares of the heat on this mesh of 910 wavevectors, each with its number of equivalent wavevectors, its frequency, speed and lifetime, and their joint share: branch 3 at q = (1/5, 0, 0), ×2, 24 cm⁻¹, 3.9 km/s, 16 ps, 3.8%; branch 3 at q = (1/5, 1/13, 0), ×4, 33 cm⁻¹, 3.8 km/s, 8.4 ps, 3.2%; branch 3 at q = (0, 1/13, 0), ×2, 23 cm⁻¹, 3.9 km/s, 13 ps, 3.0%; branch 3 at q = (0, 1/13, 1/7), ×4, 37 cm⁻¹, 3.7 km/s, 7.4 ps, 2.8%; branch 3 at q = (1/5, 1/13, −1/7), ×4, 33 cm⁻¹, 3.6 km/s, 7.6 ps, 2.8%; branch 3 at q = (1/5, 0, −1/7), ×2, 23 cm⁻¹, 3.5 km/s, 13 ps, 2.6%; branch 3 at q = (0, 0, 1/7), ×2, 29 cm⁻¹, 3.8 km/s, 11 ps, 2.5%; branch 2 at q = (0, 1/13, 0), ×2, 12 cm⁻¹, 2.0 km/s, 38 ps, 2.4%. The modes nearest Γ also stand for the longer waves that the mesh misses, so their shares, and those of the lowest frequencies, depend on the mesh. The four-phonon rates are sampled at random, so the lifetime and share of a mode that is scattered mostly that way can be far off.", "It would be 14% higher without four-phonon scattering, the same with one isotope of each element, and the same by relaxation times, which treat every collision as resisting the flow. Tunnelling between modes gives 28% of it, or 0.21 W/(m K), which is left out of the shares of the heat above. Our own correction for the longest sound waves, which phono3py's mesh samples poorly, gives 12% of the conductivity. In grains of 100 nm, whose walls scatter every phonon, it is 0.67 W/(m K), or 87% as much. Of the heat in those grains, tunnelling aside, half is carried below 35 cm⁻¹ and nine tenths below 88, and the lowest three branches carry 77%. With the bulk crystal's tunnelling, the conductivity within such a grain is 0.62 W/(m K) along a, 0.76 along b and 0.57 along c. Tunnelling isn't calculated again for the mean values without four-phonon scattering, with one isotope of each element and in grains, but is held at 0.21 W/(m K).", "By the fitted force constants, the lowest optical mode at Γ is 58 cm⁻¹, moving the atoms mostly along a, with 79% of its kinetic energy on Pt (49% on Pt2 and 30% on Pt3) and 21% on In (12% on In2); and the lowest mode of the waves that double the cell, at q = (0, 0, 1/2), is 41 cm⁻¹, moving the atoms mostly along a, with 64% of its kinetic energy on Pt (45% on Pt2 and 19% on Pt3) and 36% on In (16% on In3 and 14% on In1).", "At 600 K its phonons are strongly damped. Heat then also shifts their frequencies, which is left out, and can change the value by a third or more.", "A separate calculation of its harmonic spectrum, by frozen waves, found no imaginary mode at its own wavevectors.", "The remaining notes are on the crystal's structure and ground state.", "The crystal lies 54 meV per atom above another structure of this formula, one from OQMD in space group P6_3/mmc."]}, "run_times": {"this_property": ["Drawing of randomly displaced supercells: 2 s on 4 vCPUs (AMD EPYC).", "r²SCAN single point, 146 runs: from 17 s (30 atoms, 36 k-points) to 1.7 min (50 atoms, 36 k-points) on 16 vCPUs (AMD EPYC), summing to 84 min.", "phono3py and FourPhonon, phonon Boltzmann transport with three-phonon scattering and randomly sampled four-phonon processes, after a fit of force constants to given forces (10 atoms, 910 three-phonon q-points): 3.6 min on 16 vCPUs (Intel Xeon).", "Together these used 23 vCPU-hours."]}}